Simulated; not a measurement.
{"property": "core-level binding energies and their shifts (XPS)", "surface": "bare Ir(111)", "species": "SiH(NMe2)3 (tris(dimethylamino)silane), adsorbed whole. 1 of its H is bonded to 1 Ir of the surface.", "structure_from": "r²SCAN+rVV10 in our DFT code relaxed it, after a search with a learned potential. It's the lowest structure found in which the adsorbate stays whole, but the search also met a lower product of a reaction. In that functional it lies at -1.92 eV from the clean slab and the free adsorbate.", "series": ["Core levels after adsorption of the dimethylaminosilanes on bare Ir(111), changing the number of amino groups", "Core levels after adsorption of SiH(NMe2)3 on the close-packed faces of bare metals, changing the metal"], "slab": "The slab was cut from the bulk crystal, with 4 atomic layers. The lowest 2 are held at the bulk's places. Here its cell has 64 Ir, Si, 19 H, 6 C and 3 N in all, on 1.02 nm², which makes 0.98 of the added species per nm².", "definition": "A binding energy is the energy that takes one electron out of that atom's core shell, with the other electrons relaxed and the nuclei held, as in the main line of an X-ray photoelectron spectrum (XPS). It counts from the Fermi level. For a shift from a gas, the clean face's work function is added. A shift is this line less the other, so that a positive one is a higher binding energy. Its initial-state part is the change in the depth of the shell's Kohn–Sham level without a hole, and its final-state part is the rest, which is negative where the hole is better screened. Satellites, multiplets and vibrations are left out.", "method": "Plane-wave PAW DFT in VASP 6.6.1, in r²SCAN, RPBE and PBEsol, all on that one structure, with a cutoff of 450 eV, real-space projectors, Gaussian smearing of 0.15 eV, a shifted 3×3 mesh, and the Coulomb kernel cut off across the vacuum. The PAW files are Ir, Si_GW, H, C and N_GW. Each energy is the difference of two self-consistent total energies, with and without the hole (ΔSCF). The hole is spherical and has no spin, and the rest of the core is frozen. The runs have no spin. The electron goes to the Fermi level. Our own classical correction, for a charge and its mirror image with the calculated dipole, takes out the repulsion of the hole's periodic images. Charges are Bader's, from critic2, and count the hole's own. They're only a rough guide to a shift, since a hole makes its atom's basin swell, and the border between two atoms of one element moves easily. So a species' gain of Bader electrons overstates what the hole draws from the slab, most of all where its atom is bonded to the surface. A bond here is a distance within about 0.4 Å of the sum of two covalent radii.", "scale": "The calculation gives only differences, so each functional is made to match one measured line of each element, which no shift depends on: Si 2p3/2 at 107.1 eV in SiH4 gas (our estimate from the 107.3 eV that Ozaki et al., 2016 give for Si 2p, which we take for the doublet's centre); N 1s at 405.52 eV in NH3 gas (as given by Jana and Herbert, 2023); C 1s at 290.84 eV in CH4 gas (as given by Wang and Chong, 2025); Ir 4f7/2 at 60.8 eV from the Fermi level in iridium (as given by the X-Ray Data Booklet).", "known_errors": "Our lab check was on faces of metals, clean and with atoms or small molecules. r²SCAN missed 19 measured shifts of the substrate's own top atoms by 0.07 eV on average, or 20% of their mean size (RPBE by 0.06 eV and PBEsol by 0.06 eV), and by 0.1 at most, and had the right sign in 15 of the 15 of 0.2 eV or more. It missed 34 binding energies by 0.20 eV on average, or 0.05% (RPBE by 0.26 eV and PBEsol by 0.27 eV), and by 0.7 at most. In a change of those from one species or surface to another it missed by 0.29 eV, or 23% of the changes' mean size. That met our own marks. It had no case like this one, with such a species on this sort of substrate, so these values' errors may be larger. On the molecules by which we chose the PAW files, r²SCAN's shifts differed on average from those of all-electron PySCF, whose whole core relaxes, by 0.18 eV for Si (7%; 6 molecules; 0.11 eV in the final-state part alone), 0.04 eV for N (1%; 8 molecules; 0.02 eV in the final-state part alone) and 0.05 eV for C (1%; 10 molecules; 0.03 eV in the final-state part alone). No all-electron calculation has tested the frozen core of Ir. In tests on Al, Cu or Ru, a line moved by 0.02 eV on average and 0.07 at most with the holes twice as far apart, at the same coverage (6 holes, in PBEsol); by 0.01 eV on average and 0.02 at most with a finer k-mesh (6 holes, in PBEsol); by 0.04 eV on average and 0.14 at most with a cutoff of 600 eV and exact projectors (6 holes, in r²SCAN). At the top of a tall species the holes' distance moved one by 0.11 eV. No thicker slab of a metal was tested. No shift of a surface species from a free molecule was checked against measurements, and such a one also has the error of the face's vacuum level. The lines are for this coverage, and include the field of the species in the other cells. In three PBEsol tests outside metals, a quarter of the coverage moved a line by 0.14 to 0.37 eV, or 14 to 27% of the species' change to the vacuum level. A line also depends on its structure: bonds 0.02 Å shorter moved one molecule's Hf 4f by 0.22 eV.", "substrate": {"about": "Its own lines are of a hole in a supercell of 64 atoms of the bulk crystal, at the slab's calculated lattice. The scales' crystals have lattices of their own, so even a pure metal's line can differ a little from the one that sets its scale.", "binding_energy_eV": {"Ir 4f7/2": {"r²SCAN": 60.81, "RPBE": 60.81, "PBEsol": 60.81}}, "clean_face's_work_function_eV": {"r²SCAN": 5.56, "RPBE": 5.35, "PBEsol": 5.64}, "work_function_with_the_species_in_r²SCAN_eV": 3.78}, "lines": [{"line": "Si 2p3/2", "atom": "Si1", "which_is": "Si in SiH(NMe2)3, bonded to H and 3 N", "atoms_like_it_with_itself": 1, "bond_lengths_ang": {"H": [1.65], "N": [1.69, 1.69, 1.69]}, "height_over_the_clean_face's_outermost_heavy_atom_ang": 3.4, "binding_energy_eV": {"r²SCAN": 101.15, "RPBE": 101.11, "PBEsol": 101.05}, "shifts": [{"from": "free SiH(NMe2)3's Si bonded to H and 3 N", "eV": {"r²SCAN": 0.55, "RPBE": 0.4, "PBEsol": 0.61}, "initial-state_part_in_r²SCAN_eV": 2.71, "final-state_part_in_r²SCAN_eV": -2.16}], "in_r²SCAN": {"bader_charge_without_and_with_the_hole_e": [2.94, 2.57], "species'_gain_of_bader_electrons_with_the_hole": 0.59, "correction_for_the_hole's_images_already_included_eV": -0.05}}, {"line": "N 1s", "atom": "N2", "which_is": "N in SiH(NMe2)3, bonded to 2 C and Si", "atoms_like_it_with_itself": 3, "bond_lengths_ang": {"C": [1.45, 1.45], "Si": [1.69]}, "height_over_the_clean_face's_outermost_heavy_atom_ang": 3.8, "binding_energy_eV": {"r²SCAN": 398.76, "RPBE": 398.79, "PBEsol": 398.86}, "shifts": [{"from": "free SiH(NMe2)3's N bonded to 2 C and Si", "eV": {"r²SCAN": 0.57, "RPBE": 0.45, "PBEsol": 0.59}, "initial-state_part_in_r²SCAN_eV": 2.41, "final-state_part_in_r²SCAN_eV": -1.84}], "in_r²SCAN": {"bader_charge_without_and_with_the_hole_e": [-1.58, -1.34], "species'_gain_of_bader_electrons_with_the_hole": 0.47, "correction_for_the_hole's_images_already_included_eV": -0.11}}, {"line": "C 1s", "atom": "C3", "which_is": "C in SiH(NMe2)3, bonded to 3 H and N", "atoms_like_it_with_itself": 6, "bond_lengths_ang": {"H": [1.09, 1.1, 1.1], "N": [1.45]}, "height_over_the_clean_face's_outermost_heavy_atom_ang": 3.3, "binding_energy_eV": {"r²SCAN": 285.23, "RPBE": 285.25, "PBEsol": 285.16}, "shifts": [{"from": "free SiH(NMe2)3's C bonded to 3 H and N", "eV": {"r²SCAN": -0.33, "RPBE": -0.45, "PBEsol": -0.31}, "initial-state_part_in_r²SCAN_eV": 1.75, "final-state_part_in_r²SCAN_eV": -2.08}], "in_r²SCAN": {"bader_charge_without_and_with_the_hole_e": [0.34, -0.76], "species'_gain_of_bader_electrons_with_the_hole": 0.41, "range_of_the_like_atoms'_initial-state_shifts_from_this_one_eV": [-0.01, 0.13], "correction_for_the_hole's_images_already_included_eV": -0.07}}, {"line": "Ir 4f7/2", "atom": "Ir4", "which_is": "surface Ir bonded to H and 9 Ir", "atoms_like_it_with_itself": 1, "bond_lengths_ang": {"H": [1.69], "Ir": "2.73 to 2.74"}, "height_over_the_clean_face's_outermost_heavy_atom_ang": 0.1, "binding_energy_eV": {"r²SCAN": 60.58, "RPBE": 60.57, "PBEsol": 60.57}, "shifts": [{"from": "the substrate's own line", "eV": {"r²SCAN": -0.23, "RPBE": -0.24, "PBEsol": -0.23}, "initial-state_part_in_r²SCAN_eV": -0.33, "final-state_part_in_r²SCAN_eV": 0.1}], "in_r²SCAN": {"bader_charge_without_and_with_the_hole_e": [-0.03, -0.18], "correction_for_the_hole's_images_already_included_eV": 0.0}}], "agreement_of_the_functionals": {"shifts_whose_sign_they_agree_on": 4, "shifts_whose_sign_they_disagree_on": 0, "their_mean_span": "0.12 eV, or 30% of the shifts' mean size"}, "clean_face's_top_atoms'_binding_energies_in_r²SCAN_eV": ["Ir bonded to 9 Ir, 0.0 Å deep: 60.34", "Ir bonded to 12 Ir, 2.2 Å deep: 60.96"], "structure": {"about": "In Å, with z along the outward normal. The atoms with lines are numbered, and the rest of the species and the slab's nearest atoms follow.", "cell_ang": [[10.844, 0.0, 0.0], [-5.422, 9.391, 0.0], [0.0, 0.0, 22.0]], "atoms": ["Si1 0.00 0.00 0.00", "N2 1.57 -0.45 0.42", "C3 -1.56 2.23 -0.16", "Ir4 0.00 0.00 -3.34", "H -0.01 0.00 -1.65", "N -0.39 1.59 0.42", "C 0.56 2.54 0.97", "H -2.10 2.80 0.60", "H -2.24 1.50 -0.60", "H -1.27 2.94 -0.96", "H 1.38 2.02 1.46", "H 0.05 3.17 1.71", "H 0.96 3.20 0.19", "C 2.71 0.24 -0.16", "C 1.93 -1.76 0.95", "H 2.42 1.20 -0.59", "H 3.18 -0.35 -0.96", "H 3.47 0.43 0.61", "H 2.29 -2.43 0.16", "H 1.07 -2.21 1.44", "H 2.73 -1.64 1.69", "C -1.15 -2.47 -0.15", "N -1.18 -1.13 0.42", "C -2.48 -0.79 0.97", "H -0.18 -2.69 -0.60", "H -1.91 -2.58 -0.94", "H -1.35 -3.22 0.62", "H -2.77 -1.53 1.71", "H -2.44 0.19 1.45", "H -3.25 -0.77 0.18", "Ir -1.36 2.37 -3.44", "Ir 2.73 0.00 -3.44", "Ir -1.37 -2.35 -3.44", "Ir 1.37 -2.36 -3.44", "Ir 1.36 2.37 -3.44", "Ir -1.35 0.78 -5.59", "Ir 0.00 -1.55 -5.59", "Ir 1.35 0.78 -5.59", "Ir -2.73 0.00 -3.44", "Ir 0.00 4.71 -3.43", "Ir 4.07 -2.35 -3.43", "Ir -4.07 -2.34 -3.43", "Ir -5.42 0.01 -3.44", "Ir 2.71 -4.69 -3.44", "Ir 2.71 4.70 -3.44", "Ir 0.00 -4.70 -3.44", "Ir -1.35 -7.03 -3.44", "Ir 1.35 -7.04 -3.44"]}, "run_times": ["the ground state of a slab in VASP, in PBEsol and then RPBE and then r²SCAN (93 atoms): 3,816 s on 16 vCPUs (AMD EPYC).", "a core hole of a slab in VASP, in PBEsol and then RPBE and then r²SCAN, 4 runs (93 atoms): 1,700 to 2,593 s each on 16 vCPUs (AMD EPYC, Intel Xeon)."]}